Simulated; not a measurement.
{"formula": "Li2SnSe3·7H2O", "space_group": "P-1", "property": "effective masses", "method": {"name": "r²SCAN+rVV10 without spin–orbit coupling or phonons, as the bare bands' conductivity masses, averaged over each edge's carriers at 300 K", "program": "The DFT code and BoltzTraP2 26.3.1"}, "notes": ["A carrier's mass is the harmonic mean over directions.", "The distance to the next band is the least at one k-point, among the states within 0.1 eV of the edge.", "Spin–orbit coupling on its heavy atoms can change the masses markedly.", "Values are capped at 50 mₑ. A heavier mass is only rough, and the interpolation's noise can make it far too light.", "Coordinates of k are in the reciprocal axes of the conventional cell.", "The remaining notes are on the crystal's structure and ground state.", "In a crystal of molecules, the gap in r²SCAN+rVV10 was typically 35 to 45% narrower than by G₀W₀ in our tests."], "caution": "Some of these results are doubtful; see the notes after them.", "structure": {"cell": {"a": 7.186, "b": 9.456, "c": 10.47, "alpha": 77.21, "beta": 70.81, "gamma": 74.39}, "sites": [["Li", "2i", 0.06, 0.2595, 0.1321], ["Li", "2i", 0.3041, 0.9213, 0.7807], ["Sn", "2i", 0.4022, 0.6222, 0.3768], ["O", "2i", 0.0756, 0.3254, 0.94], ["O", "2i", 0.1067, 0.4184, 0.2021], ["O", "2i", 0.1092, 0.1012, 0.7925], ["O", "2i", 0.2053, 0.7601, 0.7502], ["O", "2i", 0.2532, 0.0726, 0.1369], ["O", "2i", 0.3633, 0.8757, 0.9548], ["O", "2i", 0.4464, 0.0962, 0.3618], ["H", "2i", 0.0132, 0.5873, 0.0951], ["H", "2i", 0.018, 0.4437, 0.2907], ["H", "2i", 0.0413, 0.1425, 0.7216], ["H", "2i", 0.0918, 0.1818, 0.8426], ["H", "2i", 0.2074, 0.3545, 0.905], ["H", "2i", 0.2366, 0.4406, 0.1939], ["H", "2i", 0.2267, 0.0103, 0.2268], ["H", "2i", 0.2058, 0.777, 0.6536], ["H", "2i", 0.3015, 0.6662, 0.7652], ["H", "2i", 0.2991, 0.9446, 0.0227], ["H", "2i", 0.3897, 0.0899, 0.1171], ["H", "2i", 0.362, 0.0231, 0.4026], ["H", "2i", 0.388, 0.7773, 0.0087], ["H", "2i", 0.3903, 0.1752, 0.4179], ["Se", "2i", 0.1478, 0.8497, 0.438], ["Se", "2i", 0.2787, 0.3981, 0.5477], ["Se", "2i", 0.4918, 0.446, 0.8572]], "relaxed_in": "r²SCAN+rVV10", "starting_structure": "a measured one from the Crystallography Open Database"}, "values": {"electron_mass_mₑ": 0.6, "electron_masses_by_direction_mₑ": {"at 3° from [1−1−1]": 0.33, "at 25° from [101]": 0.56, "at 6° from [11−1]": 5.7}, "electron_density_of_states_mass_mₑ": 1.2, "effective_density_of_conduction_states_at_300_K_per_cm3": 3.5e+19, "conduction_bottom_at": "zone-boundary point k = (0.5, 0, 0.5)", "distance_to_the_next_conduction_band_eV": 0.91, "hole_mass_mₑ": 3.9, "hole_masses_by_direction_mₑ": {"at 18° from the normal to the ac plane": 1.7, "at 16° from a": 5.9, "normal to the ab plane": "over 50"}, "hole_density_of_states_mass_mₑ": 7.7, "effective_density_of_valence_states_at_300_K_per_cm3": 5.4e+20, "valence_top_at": "near k = (0.29, 0.31, 0.35)", "distance_to_the_next_valence_band_eV": 0.06}, "ground_state": {"method": "r²SCAN+rVV10", "program": "dft", "energy_above_hull_meV_per_atom": 0, "magnetic_order": "none"}, "notes_on_the_results": {"notes": ["Holes, whose edge lies at a point near k = (0.29, 0.31, 0.35): 1.68 mₑ at 18° from the normal to the ac plane, 5.94 at 16° from a and 170 normal to the ab plane, with a harmonic mean of 3.90. Their density-of-states mass, with all bands and valleys, is 7.71 mₑ. At the edge's own wavevector, the next band lies 0.27 eV lower. Among the states within 0.1 eV of the edge, that vertical distance falls to about 0.06 eV."], "on_the_method": {"known_error": "We have no test on crystals of molecules or on bands as narrow as its holes', whose masses depend strongly on the functional, and whose real carriers often hop as small polarons."}}, "run_times": {"this_property": ["r²SCAN+rVV10 single point with band energies, 7 runs (54 atoms, 18 k-points): from 9 s (bands at 1 k-point) to 1.9 min (bands at 320 k-points) on 16 vCPUs (Intel Xeon), summing to 6.6 min.", "BoltzTraP2, band interpolation and Boltzmann transport (54 atoms, 7 bands, 646 irreducible k-points): 27 s on 4 vCPUs (Intel Xeon).", "Together these used 1.8 vCPU-hours."]}}